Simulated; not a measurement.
{"formula": "La3Ga5NbO14", "space_group": "C2", "property": "band gap", "method": {"name": "HSE06, without phonons or spin–orbit coupling", "program": "dft", "known_error": "In our one test on a magnet of a 4d or 5d metal HSE06's gap was about 2 eV wider than the measured one, and in 44 magnetic insulators of 3d metals it missed by 0.7 eV on average."}, "notes": ["The least direct gap is taken within one spin.", "An atomic sphere holds only a third to three quarters of a 4d or 5d ion's spin.", "Coordinates of k are in the reciprocal axes of the conventional cell.", "The remaining notes are on the crystal's structure and ground state.", "r²SCAN can choose the wrong magnetic order, or give one to a crystal that really has none."], "caution": "The crystal's structure or ground state is in some doubt; see the notes after the results.", "values": {"band_gap_eV": 1.89, "gap_type": "between opposite spins", "valence_top_at": "zone-boundary point k = (0.5, 0.5, −0.5)", "conduction_bottom_at": "Γ", "least_direct_gap_eV": 2.23, "least_direct_gap_at": "Γ", "sizes_of_the_largest_moments_within_atomic_spheres_μB": {"Nb": 0.45}}, "structure": {"cell": {"a": 14.369, "b": 8.181, "c": 5.2, "beta": 90.91}, "sites": [["La", "2a", 0, 0, 0], ["La", "4c", 0.2134, 0.3644, 0.9863], ["Ga", "2b", 0, 0.3339, 0.5], ["Ga", "4c", 0.1237, 0.6884, 0.5052], ["Ga", "4c", 0.1636, 0.0756, 0.4686], ["Nb", "2a", 0, 0.5877, 0], ["O", "4c", 0.0434, 0.7634, 0.7536], ["O", "4c", 0.0704, 0.1931, 0.3007], ["O", "4c", 0.0766, 0.4423, 0.7298], ["O", "4c", 0.1128, 0.5493, 0.2205], ["O", "4c", 0.1544, 0.8751, 0.3071], ["O", "4c", 0.1662, 0.0811, 0.8163], ["O", "4c", 0.2332, 0.6593, 0.6954]], "relaxed_in": "r²SCAN", "starting_structure": "a calculated one from the Materials Project"}, "ground_state": {"method": "r²SCAN", "program": "dft", "energy_above_hull_meV_per_atom": 44, "band_gap_eV": 0.86, "magnetic_order": "ferromagnetic", "kind_of_order_is_decided_in_this_method": false}, "notes_on_the_results": {"notes": ["The valence top is in the majority spin, and the conduction bottom in the other.", "The remaining notes are on the crystal's structure and ground state.", "The crystal's relaxation began in space group P321 with 23 atoms in the primitive cell, and didn't keep that symmetry.", "The magnetic order is undecided, since the lowest states are too close to rank with confidence.", "The gap depends on the order: in r²SCAN and on the same k-points, another state, with opposed spins and no net moment, has a gap that is 0.08 eV wider."]}, "run_times": {"this_property": ["HSE06 single point with band energies (23 atoms, 30 k-points, bands at 7 k-points, spin-polarised): 2.3 min on 16 vCPUs (AMD EPYC)."]}}